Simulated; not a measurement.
{"formula": "PbGe(BO3)2", "space_group": "R-3", "property": "refractive index and optical absorption", "method": {"name": "r²SCAN by independent particles, moved to HSE06's gap, without excitons, local fields, phonons or spin–orbit coupling", "program": "dft", "known_error": "In our tests on 54 crystals with direct gaps over 1.2 eV, it missed the refractive index measured below the gap by 3% on average, while Abbe numbers were about a quarter too high, and absorption near the edge was often only half the measured."}, "notes": ["The onsets share the error of HSE06's gap. In our tests on 56 compounds of Tl, Pb or Bi, HSE06 without spin–orbit coupling missed the measured gap by 0.5 eV on average, and was usually too wide.", "Coordinates of k are in the reciprocal axes of the conventional cell.", "The remaining notes are on the crystal's structure and ground state.", "The gap in r²SCAN is typically 20 to 30% too narrow, by our tests.", "With spin–orbit coupling a gap in r²SCAN is usually too narrow, so it needn't be nearer the real one than the gap without."], "caution": "Some of these results are doubtful; see the notes after them.", "values": {"refractive_index_at_long_wavelengths": 1.9, "electronic_permittivity": 3.62, "refractive_index_at_589_nm": 1.94, "refractive_index_at_589_nm_by_polarisation": {"across c": 1.95, "along c": 1.9}, "birefringence_at_long_wavelengths": 0.052, "birefringence_at_589_nm": 0.056, "abbe_number": 40, "onset_of_direct_absorption_at_1_per_μm_eV": 6.04, "onset_above_band_gap_eV": 0.59, "onset_of_direct_absorption_at_10_per_μm_eV": 6.04, "direct_absorption_at_589_nm_per_μm": 0, "efficiency_of_an_ideal_solar_cell_0.5_μm_thick_by_direct_absorption_percent": 0.0}, "structure": {"cell": {"a": 4.8, "c": 16.592}, "sites": [["Pb", "3a", 0, 0, 0], ["Ge", "3b", 0, 0, 0.5], ["B", "6c", 0, 0, 0.2284], ["O", "18f", 0.0202, 0.4186, 0.8997]], "relaxed_in": "r²SCAN", "starting_structure": "a calculated one, made by putting other elements into a structure from the Materials Project or the Crystallography Open Database and relaxing it with the learned potential PET-OMat"}, "ground_state": {"method": "r²SCAN", "program": "dft", "energy_above_hull_meV_per_atom": 26, "magnetic_order": "none"}, "notes_on_the_results": {"notes": ["Every transition is moved up by 0.95 eV, which makes the least direct gap 6.04 eV, as in HSE06. The band gap in HSE06 is 5.44 eV, and without phonons nothing is absorbed between the two.", "The transition across r²SCAN's least direct gap, at a point near k = (0.29, −0.09, 0.44), is allowed: its Kane energy 2|p|²/m is 1.79 eV, as a mean over polarisations (2.6 across c and 0.15 along c).", "Up to 13 eV, the mean ε₂, smoothed by 0.1 eV, has peaks of 3.9 at 6.3 eV and 5.3 at 8.5 eV.", "Spin–orbit coupling, which is left out, narrows the least direct gap by 0.58 eV, and may move the onsets by as much."]}, "run_times": {"this_property": ["HSE06 single point with band energies (10 atoms, 4×4×4 k-mesh, bands at 5 k-points): 24 s on 16 vCPUs (Intel Xeon).", "r²SCAN single point with independent-particle optics (10 atoms, 196 k-points, 62 bands, k·p interpolation between the k-points): 34 s on 4 vCPUs (Intel Xeon).", "r²SCAN single point with independent-particle optics (10 atoms, 196 k-points, 1 k-point for the optics, 18 empty bands): 16 s on 4 vCPUs (Intel Xeon).", "Together these used 9.7 vCPU-minutes."]}}